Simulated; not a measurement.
{"formula": "Li2Ba3V2O7Cl4", "space_group": "C2/m", "property": "band gap under pressure", "method": {"name": "r²SCAN, from cells of slightly less and more volume with the shape and atoms relaxed, at 0 K", "program": "dft", "known_error": "In our tests of r²SCAN on nine mostly stiff crystals without moments, the gap's dE/d ln V was on average 1.0 eV from the measured one and its dE/dP 7 meV per GPa, though a soft crystal's error per GPa can be many times that."}, "notes": ["The remaining notes are on the crystal's structure and ground state.", "In a chromate or an alkali metal's vanadate, the gap in r²SCAN can be too wide, as four were by 15 to 23% in our tests."], "caution": "Some of these results are doubtful; see the notes after them.", "structure": {"cell": {"a": 16.102, "b": 5.779, "c": 14.409, "beta": 90.33}, "sites": [["Li", "4e", 0.25, 0.25, 0], ["Li", "4i", 0.1973, 0, 0.3835], ["Ba", "2a", 0, 0, 0], ["Ba", "2c", 0, 0, 0.5], ["Ba", "4i", 0.3646, 0, 0.7727], ["Ba", "4i", 0.365, 0, 0.2204], ["V", "4i", 0.0032, 0, 0.2484], ["V", "4i", 0.1893, 0, 0.6268], ["O", "4i", 0.0882, 0, 0.6794], ["O", "4i", 0.0872, 0, 0.318], ["O", "4i", 0.1701, 0, 0.5128], ["O", "8j", 0.0022, 0.2327, 0.178], ["O", "8j", 0.242, 0.2352, 0.6647], ["Cl", "4i", 0.185, 0, 0.8794], ["Cl", "4i", 0.1878, 0, 0.1211], ["Cl", "4i", 0.3837, 0, 0.9985], ["Cl", "4i", 0.4957, 0, 0.3847]], "relaxed_in": "r²SCAN", "starting_structure": "a measured one from the Crystallography Open Database"}, "values": {"gap_slope_with_pressure_meV_per_GPa": -5.7, "gap_slope_with_log_volume_eV": 0.28, "least_direct_gap_slope_with_log_volume_eV": 0.59, "hydrostatic_bulk_modulus_GPa": 49.8}, "ground_state": {"method": "r²SCAN", "program": "dft", "energy_above_hull_meV_per_atom": 0, "band_gap_eV": 3.48, "magnetic_order": "none"}, "notes_on_the_results": {"notes": ["With 2% less and more volume (steps of 0.02 in ln V), and the shape and atoms relaxed, the pressure changes by +1.05 and −0.94 GPa, which is a bulk modulus of 49.8 GPa. Each 1% of volume changes a by 0.25%, b by 0.43% and c by 0.32%, and the angles too.", "The r²SCAN gap changes by −5 meV when squeezed and by +6 meV when stretched, so dE/d ln V is 0.28 eV and dE/dP is −5.7 meV per GPa.", "The least direct gap changes by −11 meV when squeezed and by +12 meV when stretched, so its dE/d ln V is 0.59 eV and its dE/dP is −11.9 meV per GPa.", "A slope of under 1 eV in the volume is within the method's error, so even its sign is unsure."]}, "run_times": {"this_property": ["r²SCAN relaxation in a fixed cell, 7 runs (36 atoms, 80 k-points): from 39 s (4 steps) to 2.3 min (6 steps) on 16 vCPUs (AMD EPYC), summing to 8.0 min.", "r²SCAN single point with band energies, 3 runs (36 atoms, 16 k-points): from 15 s to 16 s (both of those: bands at 28 k-points) on 16 vCPUs (AMD EPYC), summing to 47 s.", "Together these used 2.3 vCPU-hours."]}}